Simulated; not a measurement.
{"title": "The residual resistivity of amorphous W60Si15C25", "composition, at.%": {"W": 60.0, "Si": 15.0, "C": 25.0}, "series": ["The residual resistivity of amorphous W–Si–C with W:Si about 4:1", "The residual resistivity of amorphous W–Si–C with about 25 at.% C"], "method": "The Kubo–Greenwood formula, summed by our own script on the levels and velocities of plane-wave PAW DFT in VASP 6.6.1, in r²SCAN, PBEsol and LDA, all on structures that PBEsol relaxed at 520 eV on 2×2×2 k-points. Each method has one self-consistent run on each cell, on 8 other inequivalent k-points, at 400 eV, with a Gaussian smearing of 0.1 eV and the PBE PAW datasets C, Si and W. The runs have no spin, and no moments were tried. A periodic cell conducts perfectly by itself, so each one's conductivity, as a mean over directions, was summed with an added scattering rate η of 0.1 to 0.5 eV (a Lorentzian's half width), and fitted to 1/(ρ + aη) + cη. The result is the cells' mean ρ, and the extrapolation is our own. The atoms are at rest, so it leaves out phonons, as well as grain boundaries, surfaces, spin–orbit coupling and localisation beyond the cell.", "structures found by": "Three glasses of 140 atoms in a cube were quenched on the learned potential PET-MAD-XS, which has no spin, with every mass set to 40 u. Each random packing was held at 4200 K for 4 ps, cooled to 1260 K at a fixed volume, in 20 ps, and then further at zero pressure. The learned potential PET-MAD relaxed its atoms, and PBEsol then relaxed those and its volume. That is a far faster quench than any real one, and a deposited film may be less dense, differently ordered, partly crystalline or of several phases.", "our tests": "We haven't tested the size of the glass's cell, or the speed of its quench.", "lab check": "This method missed its lab check on glasses. r²SCAN (or PBEsol, for one with moments) was off by a factor of 1.5 on average, where our limit for passing is 1.35, against the measured resistivities of 14 amorphous alloys of transition metals with Si, Al or N. It was too low for 12 of them, and sevenfold too low for the richest in Si. It also put two of Ti with Si in the wrong order, among three pairs that differ only in composition. All were of two elements, only one had N, and none had Cu, Ru, Rh, Ir, B, C, O or two transition metals.", "results": {"r²SCAN": {"the residual resistivity, in µΩ·cm": 166, "the same from each cell alone, µΩ·cm": [169, 160, 169], "the same from η of 0.2 to 0.6 eV, µΩ·cm": 165, "states at the Fermi level, per eV and atom": 0.45}, "PBEsol": {"the residual resistivity, in µΩ·cm": 161, "the same from each cell alone, µΩ·cm": [164, 155, 163], "the same from η of 0.2 to 0.6 eV, µΩ·cm": 160, "states at the Fermi level, per eV and atom": 0.48}, "LDA": {"the residual resistivity, in µΩ·cm": 160, "the same from each cell alone, µΩ·cm": [164, 154, 162], "the same from η of 0.2 to 0.6 eV, µΩ·cm": 159, "states at the Fermi level, per eV and atom": 0.48}}, "the methods' range, as % of their mean": 4, "each element's rough share of the states at the Fermi level within the atoms' spheres, in r²SCAN, %": {"W": 93, "Si": 2, "C": 4}, "the relaxed cells, in PBEsol": {"density, g/cm³": 15.0, "shortest and typical distance from an atom of the first element to the nearest of the second, Å": {"Si–Si": [2.31, 2.62], "Si–C": [1.92, 2.81], "Si–W": [2.36, 2.48], "C–C": [2.49, 2.86], "C–W": [1.98, 2.07], "W–W": [2.53, 2.7]}}, "the first cell": {"vectors, Å": [[12.231, 0.0, 0.0], [0.0, 12.231, 0.0], [0.0, 0.0, 12.231]], "atoms, Å": [["C", 0.43, 11.69, 9.28], ["C", 1.58, 3.26, 3.47], ["C", 10.92, 1.75, 2.96], ["C", 0.43, 10.96, 6.86], ["C", 11.14, 3.72, 5.42], ["C", 4.35, 8.46, 4.37], ["C", 1.07, 2.66, 9.05], ["C", 10.73, 0.72, 11.71], ["C", 5.11, 11.95, 4.99], ["C", 12.14, 12.04, 4.29], ["C", 0.81, 6.16, 11.19], ["C", 8.17, 5.4, 11.08], ["C", 7.73, 2.24, 5.44], ["C", 6.89, 4.46, 7.0], ["C", 4.19, 10.61, 2.23], ["C", 10.26, 6.85, 6.33], ["C", 8.23, 6.83, 8.65], ["C", 5.9, 4.59, 0.49], ["C", 5.97, 5.61, 9.5], ["C", 11.52, 3.39, 11.77], ["C", 10.11, 9.74, 9.08], ["C", 0.97, 10.01, 11.36], ["C", 10.06, 9.83, 3.76], ["C", 8.21, 2.79, 1.8], ["C", 2.63, 0.21, 3.96], ["C", 7.84, 9.58, 5.95], ["C", 5.85, 0.1, 8.0], ["C", 2.36, 1.76, 6.59], ["C", 6.14, 8.78, 9.42], ["C", 4.56, 2.5, 7.74], ["C", 3.77, 5.3, 7.84], ["C", 5.89, 0.78, 2.18], ["C", 9.3, 0.16, 8.15], ["C", 2.69, 2.9, 12.08], ["C", 10.6, 9.16, 0.67], ["Si", 9.71, 7.1, 2.41], ["Si", 10.35, 4.84, 8.46], ["Si", 7.54, 11.09, 11.85], ["Si", 0.53, 4.75, 5.73], ["Si", 0.61, 5.56, 7.89], ["Si", 8.27, 10.26, 2.12], ["Si", 1.38, 0.05, 1.33], ["Si", 7.14, 6.06, 0.53], ["Si", 2.7, 2.93, 10.1], ["Si", 2.98, 10.81, 7.4], ["Si", 0.36, 6.2, 3.74], ["Si", 9.52, 7.0, 10.73], ["Si", 3.52, 7.44, 0.49], ["Si", 5.93, 6.38, 6.49], ["Si", 6.14, 8.55, 0.23], ["Si", 4.75, 11.17, 11.16], ["Si", 10.43, 5.03, 1.14], ["Si", 6.79, 2.39, 10.08], ["Si", 0.55, 5.19, 1.56], ["Si", 4.85, 3.85, 3.78], ["Si", 7.63, 6.53, 4.37], ["W", 7.93, 0.57, 1.99], ["W", 4.73, 5.87, 11.22], ["W", 12.22, 7.37, 6.3], ["W", 3.87, 0.47, 2.3], ["W", 4.52, 5.45, 1.8], ["W", 7.76, 3.63, 12.14], ["W", 0.21, 9.89, 1.14], ["W", 11.53, 1.95, 10.14], ["W", 10.14, 2.36, 1.03], ["W", 3.08, 3.12, 1.93], ["W", 4.35, 8.72, 6.43], ["W", 2.35, 5.06, 12.18], ["W", 8.51, 4.76, 2.61], ["W", 9.19, 10.45, 7.29], ["W", 7.47, 12.13, 9.29], ["W", 2.7, 6.52, 6.57], ["W", 4.6, 1.09, 9.47], ["W", 4.76, 7.13, 8.64], ["W", 9.3, 8.34, 5.13], ["W", 0.78, 2.47, 0.47], ["W", 4.76, 4.01, 9.15], ["W", 7.24, 7.77, 2.32], ["W", 11.21, 10.62, 5.43], ["W", 7.75, 4.57, 9.07], ["W", 9.23, 2.15, 8.84], ["W", 2.33, 3.72, 7.48], ["W", 4.58, 8.66, 2.36], ["W", 5.12, 10.37, 8.65], ["W", 1.87, 0.92, 8.44], ["W", 9.95, 7.87, 8.08], ["W", 10.32, 11.7, 9.83], ["W", 9.24, 3.47, 6.48], ["W", 4.73, 4.11, 6.28], ["W", 7.17, 4.17, 4.84], ["W", 8.14, 9.66, 9.74], ["W", 4.3, 0.68, 6.71], ["W", 10.06, 4.44, 10.91], ["W", 6.03, 0.94, 12.06], ["W", 11.62, 3.7, 3.16], ["W", 1.61, 8.11, 11.22], ["W", 3.09, 0.81, 11.8], ["W", 11.79, 6.85, 9.67], ["W", 11.16, 9.3, 10.85], ["W", 10.52, 11.89, 2.9], ["W", 2.82, 10.34, 0.53], ["W", 2.35, 10.75, 9.9], ["W", 8.72, 1.15, 11.38], ["W", 12.11, 9.69, 8.32], ["W", 3.65, 10.55, 4.41], ["W", 4.37, 8.72, 10.75], ["W", 8.95, 2.22, 3.73], ["W", 6.69, 2.31, 7.35], ["W", 4.89, 6.4, 4.3], ["W", 10.23, 5.59, 4.65], ["W", 2.31, 8.46, 8.5], ["W", 5.96, 1.54, 4.44], ["W", 11.19, 1.58, 5.2], ["W", 0.87, 1.37, 3.21], ["W", 3.1, 2.22, 4.72], ["W", 1.21, 10.67, 3.38], ["W", 6.1, 2.87, 1.92], ["W", 6.07, 11.15, 3.32], ["W", 11.67, 8.51, 3.61], ["W", 8.5, 11.03, 4.49], ["W", 1.48, 9.41, 5.94], ["W", 8.67, 8.78, 0.1], ["W", 11.42, 7.21, 0.36], ["W", 0.5, 4.27, 10.16], ["W", 1.5, 7.49, 1.84], ["W", 7.09, 8.36, 7.54], ["W", 7.02, 7.15, 10.38], ["W", 10.06, 11.25, 0.46], ["W", 1.51, 0.06, 5.74], ["W", 6.46, 11.13, 6.32], ["W", 4.71, 3.19, 11.75], ["W", 11.82, 3.0, 7.47], ["W", 8.44, 5.98, 6.77], ["W", 2.53, 5.97, 9.54], ["W", 6.4, 8.82, 4.66], ["W", 11.43, 0.25, 7.59], ["W", 0.37, 12.01, 11.4], ["W", 2.56, 4.9, 4.28], ["W", 8.93, 0.72, 6.19], ["W", 2.4, 7.76, 4.22]]}, "run_times": ["melting and quenching, on the learned potential PET-MAD-XS, 3 runs (140 atoms): 1,140 to 1,187 s each on 4 vCPUs (AMD EPYC).", "relaxations with the learned potential PET-MAD, and not DFT, 3 runs (140 atoms): 27 to 30 s each on 4 vCPUs (AMD EPYC).", "PBEsol relaxation, in VASP, 5 runs (140 atoms): 408 to 2,297 s each on 32 vCPUs (AMD EPYC, Intel Xeon).", "r²SCAN single point with optical matrix elements, in VASP, 3 runs (140 atoms): 735 to 961 s each on 32 vCPUs (AMD EPYC, Intel Xeon).", "PBEsol single point with optical matrix elements, in VASP, 3 runs (140 atoms): 442 to 591 s each on 32 vCPUs (AMD EPYC).", "LDA single point with optical matrix elements, in VASP, 3 runs (140 atoms): 408 to 515 s each on 32 vCPUs (Intel Xeon)."]}